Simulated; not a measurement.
{"formula": "ThH2Br2", "space_group": "R-3m", "property": "refractive index and optical absorption", "method": {"name": "r²SCAN+rVV10 by independent particles, moved to HSE06's gap, without excitons, local fields, phonons or spin–orbit coupling", "program": "dft", "known_error": "In our tests on 54 crystals with direct gaps over 1.2 eV, it missed the refractive index measured below the gap by 3% on average, while Abbe numbers were about a quarter too high, and absorption near the edge was often only half the measured."}, "notes": ["Local fields would lower the index and the absorption most for light polarised perpendicular to its layers. In our tests on four layered semiconductors, that index less the one within the layers was 0.2 to 0.6 too high, so a large birefringence may be half the real one, and a small one many times too small or of the wrong sign.", "The onsets share the error of HSE06's gap. In our tests on 150 semiconductors to which it gave 1 to 4 eV, HSE06 missed the measured gap by 0.3 eV on average, and was up to about 1 eV too narrow in ionic ones.", "Coordinates of k are in the reciprocal axes of the conventional cell.", "The remaining notes are on the crystal's structure and ground state.", "The gap in r²SCAN+rVV10 is typically 20 to 30% too narrow, by our tests.", "With spin–orbit coupling a gap in r²SCAN+rVV10 is usually too narrow, so it needn't be nearer the real one than the gap without."], "caution": "Some of these results are doubtful; see the notes after them.", "structure": {"cell": {"a": 3.852, "c": 24.467}, "sites": [["Th", "3a", 0, 0, 0], ["H", "6c", 0, 0, 0.3149], ["Br", "6c", 0, 0, 0.4234]], "relaxed_in": "r²SCAN+rVV10", "starting_structure": "a calculated one from the Alexandria database"}, "values": {"refractive_index_at_long_wavelengths": 2.19, "electronic_permittivity": 4.81, "refractive_index_at_589_nm": 2.28, "refractive_index_at_589_nm_by_polarisation": {"across c": 2.31, "along c": 2.21}, "birefringence_at_long_wavelengths": 0.08, "birefringence_at_589_nm": 0.092, "abbe_number": 20, "onset_of_direct_absorption_at_1_per_μm_eV": 4.22, "onset_above_band_gap_eV": 0.51, "onset_of_direct_absorption_at_10_per_μm_eV": 4.33, "direct_absorption_at_589_nm_per_μm": 0, "efficiency_of_an_ideal_solar_cell_0.5_μm_thick_by_direct_absorption_percent": 0.0}, "ground_state": {"method": "r²SCAN+rVV10", "program": "dft", "energy_above_hull_meV_per_atom": 0, "magnetic_order": "none"}, "notes_on_the_results": {"notes": ["Every transition is moved up by 0.47 eV, which makes the least direct gap 3.88 eV, as in HSE06. The band gap in HSE06 is 3.72 eV, and without phonons nothing is absorbed between the two.", "The transition across r²SCAN+rVV10's least direct gap, at the zone-boundary point k = (0, 0, 1.5), is forbidden or nearly so: its Kane energy 2|p|²/m is under 0.01 eV. The first transition at that point whose mean Kane energy is 1 eV or more lies 0.44 eV higher.", "Direct absorption that is under 1 per μm, but can still matter in a thick piece, begins at the least direct gap of 3.88 eV.", "Some polarisation reaches 1 per μm at 4.20 eV, and at 4.30 eV all of them do, a spread of 0.10 eV. By axis, it is first reached at 4.20 eV across c and 4.30 eV along c.", "Up to 11 eV, the mean ε₂, smoothed by 0.1 eV, has peaks of 6.9 at 5.9 eV and 8.9 at 7.1 eV.", "Spin–orbit coupling, which is left out, narrows the least direct gap by 0.17 eV, and may move the onsets by as much."]}, "run_times": {"this_property": ["HSE06 single point with band energies (5 atoms, 50 k-points, bands at 4 k-points): 6 s on 16 vCPUs (AMD EPYC).", "r²SCAN+rVV10 single point with independent-particle optics (5 atoms, 200 k-points, 47 bands, k·p interpolation between the k-points): 18 s on 4 vCPUs (Intel Xeon).", "r²SCAN+rVV10 single point with independent-particle optics (5 atoms, 200 k-points, 1 k-point for the optics, 22 empty bands): 7 s on 4 vCPUs (Intel Xeon).", "Together these used 3.3 vCPU-minutes."]}}